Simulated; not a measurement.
{"formula": "PtV2Te6", "space_group": "C2/m", "property": "electric field gradients and quadrupole couplings", "method": {"name": "r²SCAN+rVV10", "program": "dft", "known_error": "These runs use the DFT code's usual PAW data, as the ground state did."}, "notes": ["The gradients are for atoms at rest. Vzz is the tensor's principal value of largest size. A coupling is the size of eQVzz/h, for the isotope's tabulated quadrupole moment Q (Stone, IAEA, INDC(NDS)-0833, 2021). A site's number counts its element's sites in the structure's order.", "Spin–orbit coupling is left out, which can move the gradients at and beside Pt and Te. In our tests it moved some heavy elements' by next to nothing, and Bi's in Bi₂Se₃ by over half.", "We haven't compared a gradient at Pt with measurement, so the known error doesn't cover it.", "The gradients are those of the magnetic state, whose order, uneven filling of the orbitals or slight distortion can give a site a gradient or an asymmetry that the structure's symmetry forbids. Where it makes a site's atoms differ, the largest is given. An NQR line leaves out the hyperfine field of that order, which would split it.", "The remaining notes are on the crystal's structure and ground state.", "r²SCAN+rVV10 can give a metal moments that are too large, or that the real one lacks, and can choose the wrong order."], "caution": "Some of these results are doubtful; see the notes after them.", "structure": {"cell": {"a": 13.852, "b": 3.867, "c": 9.032, "beta": 104.07}, "sites": [["Pt", "2a", 0, 0, 0], ["V", "4i", 0.3151, 0, 0.6381], ["Te", "4i", 0.0398, 0, 0.3079], ["Te", "4i", 0.3196, 0, 0.3468], ["Te", "4i", 0.3617, 0, 0.9526]], "relaxed_in": "r²SCAN+rVV10", "starting_structure": "a calculated one from the Alexandria database"}, "values": {"sites": {"Pt": {"Vzz_1e21_V_per_m2": 4.29, "asymmetry": 0.24, "Vzz_axis": "at 53° to its shortest bond (to Te)"}, "V": {"Vzz_1e21_V_per_m2": -1.29, "asymmetry": 0.03, "isotope": "51V", "quadrupole_coupling_size_MHz": 1.63, "highest_NQR_line_MHz": 0.348}, "Te1": {"Vzz_1e21_V_per_m2": 33.9, "asymmetry": 0.23}, "Te2": {"Vzz_1e21_V_per_m2": 9.97, "asymmetry": 0.87}, "Te3": {"Vzz_1e21_V_per_m2": -31.8, "asymmetry": 0.25}}}, "ground_state": {"method": "r²SCAN+rVV10", "program": "dft", "energy_above_hull_meV_per_atom": 67, "magnetic_order": "antiferromagnetic"}, "notes_on_the_results": {"notes": ["By Löwdin's projections in the DFT code, Pt's d orbitals hold 8.91 electrons, and dxy + dx²−y² − (dxz + dyz)/2 − dz² is 0.00, with z along the axis of Vzz. These counts move charge from anions to cations, so they compare only between sites with like neighbours, and to about 0.03 electron. A positive imbalance makes Vzz more positive, but uneven p orbitals, which aren't counted, often outweigh it.", "The gradient at Pt is what is left of large parts that cancel.", "At V, Te1, Te2 and Te3, a coarser mesh of k-points may change the gradient by up to a quarter, or by 0.04 × 10²¹ V/m² where it is small.", "Where the asymmetry is near 1, Vzz's sign and axis say little."]}, "run_times": {"this_property": ["r²SCAN+rVV10 single point with electric field gradients (18 atoms, 432 k-points, spin-polarised): 6.1 min on 16 vCPUs (Intel Xeon).", "r²SCAN+rVV10 single point with electric field gradients on a coarser k-mesh as a check (18 atoms, 216 k-points, spin-polarised): 2.5 min on 16 vCPUs (Intel Xeon).", "r²SCAN+rVV10 single point (18 atoms, 216 k-points, spin-polarised): 2.1 min on 16 vCPUs (AMD EPYC).", "Together these used 2.9 vCPU-hours."]}}